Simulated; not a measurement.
{"formula": "Sr5Br8Cl2", "space_group": "P4/n", "property": "spin–orbit splittings at the band edges", "method": {"name": "r²SCAN with spin–orbit coupling", "program": "dft", "known_error": "In our tests on 11 semiconductors with no atom heavier than tellurium, r²SCAN's split-off energies were typically 5% under the measured ones (in Carrier and Wei, arXiv:cond-mat/0403409), while its gaps are usually too narrow, and its spin splittings have had only one test against measurement (Sakano et al., arXiv:1205.3005)."}, "notes": ["The bands, and so the gap, were made self-consistent with spin–orbit coupling, with no atom moved.", "The crystal has an inversion, which with time reversal keeps every level twofold, so no band's spins are split.", "The remaining notes are on the crystal's structure and ground state.", "The gap of a halide in r²SCAN+rVV10 is typically 25 to 35% too narrow, by our tests."], "values": {"r²SCAN_gap_without_the_coupling_eV": 5.19, "r²SCAN_gap_with_the_coupling_eV": 5.08, "valence_top_at": "Γ", "conduction_bottom_at": "Z", "valence_spin_splitting_meV": 0, "valence_spin_splitting_coefficient_α_eV_Å": 0, "conduction_spin_splitting_meV": 0, "conduction_spin_splitting_coefficient_α_eV_Å": 0}, "structure": {"origin_choice": 2, "cell": {"a": 11.449, "c": 6.93}, "sites": [["Sr", "2c", 0.25, 0.25, 0.1331], ["Sr", "8g", 0.0966, 0.6053, 0.2496], ["Br", "8g", 0.0366, 0.3403, 0.3711], ["Br", "8g", 0.0397, 0.1606, 0.8859], ["Cl", "2a", 0.25, 0.75, 0], ["Cl", "2b", 0.25, 0.75, 0.5]], "relaxed_in": "r²SCAN+rVV10", "starting_structure": "a calculated one from the Materials Project"}, "ground_state": {"method": "r²SCAN+rVV10", "program": "dft", "energy_above_hull_meV_per_atom": 0, "magnetic_order": "none"}, "notes_on_the_results": {"notes": ["Without the coupling, neither edge is a threefold level that lies clear of the other bands, so no split-off energy is given."]}, "run_times": {"this_property": ["r²SCAN single point (30 atoms, 12 k-points): 20 s on 4 vCPUs (AMD EPYC).", "r²SCAN single point (30 atoms, 54 k-points): 15 s on 16 vCPUs (AMD EPYC).", "r²SCAN single point with band energies, 3 runs (30 atoms, 12 k-points): from 19 s (bands at 26 k-points) to 29 s (bands at 36 k-points) on 16 vCPUs (AMD EPYC), summing to 72 s.", "r²SCAN+SOC single point with band energies (30 atoms, 12 k-points, with a search for the band edges over many further k-points): 41 s on 16 vCPUs (AMD EPYC).", "Together these used 35 vCPU-minutes."]}}